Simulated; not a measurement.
{"formula": "ZnAl2Se3S", "space_group": "P1", "property": "surface energy and band edges", "of": {"face": "(1 0 0)", "terminations": ["Zn, with Se at 0.66 Å beneath it as cut", "Se, with Al at 0.68 Å beneath it as cut"]}, "method": {"name": "r²SCAN on a slab", "program": "dft"}, "notes": ["The cut breaks 3.0 Al–Se (2.40 Å), 3.0 Zn–S (2.36 Å) and 3.0 Zn–Se (2.46 Å) bonds per nm², for the two new faces together.", "The slab's two sides differ, so its energy and stress are their means, and any pair of numbers is in the order of the terminations.", "The slab is bare and stoichiometric. A learned potential (PET-OMat) chose its cut.", "The remaining notes are on the crystal's structure and ground state.", "The gap in r²SCAN is typically 20 to 30% too narrow, by our tests."], "caution": "Some of these results are doubtful; see the notes after them.", "values": {"mean_surface_energy_J_per_m2": null, "ionisation_energy_eV": null, "electron_affinity_eV": null}, "structure": {"cell": {"a": 5.504, "b": 5.517, "c": 6.625, "alpha": 114.62, "beta": 113.78, "gamma": 90.62}, "sites": [["Zn", "1a", 0, 0, 0], ["Al", "1a", 0.5109, 0.5101, 0.9999], ["Al", "1a", 0.7537, 0.2659, 0.5098], ["Se", "1a", 0.1349, 0.1237, 0.7368], ["Se", "1a", 0.3843, 0.8765, 0.2668], ["Se", "1a", 0.8911, 0.4033, 0.2669], ["S", "1a", 0.63, 0.6201, 0.7523]], "relaxed_in": "r²SCAN", "starting_structure": "a calculated one from the Open Quantum Materials Database", "slab": {"atoms": 35, "thickness_A": 24.6, "surface_cell": {"a": 5.52, "b": 6.62, "gamma": 65.4}}}, "ground_state": {"method": "r²SCAN", "program": "dft", "energy_above_hull_meV_per_atom": 6, "magnetic_order": "none"}, "notes_on_the_results": {"notes": ["As cut, the slab has an electric field inside, from a polar cut or from charge that passes between its sides, and it wasn't relaxed. Another termination of this face needn't have one. Such a field tilts a slab's levels, and makes its energy depend on its thickness. So its figures are unreliable, and none is given as a value."], "on_the_method": {"known_error": "None applies, since it gives no value."}}, "run_times": {"this_property": ["The learned potential PET-OMat, first guess at the structure, which DFT may not use (7 atoms): 6 s on 4 vCPUs (AMD EPYC).", "The learned potential PET-OMat, screening and relaxations of candidate slabs, 6 runs (at most 128 atoms): from 41 s (1 face) to 3.6 min (13 faces) on 16 vCPUs, summing to 8.9 min.", "r²SCAN single point, 25 runs: from 20 s (42 atoms, 6 k-points, cell with vacuum) to 2.1 min (35 atoms, 90 k-points, cell with vacuum) on 16 vCPUs (AMD EPYC), summing to 24 min.", "r²SCAN single point, 6 runs: from 10 s (7 atoms, 80 k-points) to 16 s (14 atoms, 40 k-points) on 4 vCPUs (AMD EPYC), summing to 75 s.", "r²SCAN relaxation in a fixed cell, 2 runs (6 k-points, cell with vacuum): 52 s (56 atoms, 8 steps) and 53 s (42 atoms, 11 steps) on 16 vCPUs (AMD EPYC).", "r²SCAN single point with band energies (56 atoms, 8 k-points, bands at 22 k-points, cell with vacuum): 99 s on 16 vCPUs (AMD EPYC).", "r²SCAN single point with band energies, 2 runs (7 atoms, bands at 1 k-point): 10 s (48 k-points) and 11 s (4×4×4 k-mesh) on 4 vCPUs (AMD EPYC).", "HSE06 single point (7 atoms, 4×4×4 k-mesh): 16 s on 16 vCPUs (AMD EPYC).", "HSE06 single point (42 atoms, 6 k-points, cell with vacuum): 1.9 min on 16 vCPUs (AMD EPYC).", "Together these used 10 vCPU-hours.", "These runs were for 8 cuts of its faces together."]}}